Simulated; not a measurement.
{"formula": "CrNb3S6", "space_group": "P6_322", "property": "surface energy and work function", "of": {"face": "(1 0 -1 0)", "termination": "half a plane of Nb2S4, with CrNb2S4 at 1.67 Å beneath it as cut"}, "method": {"name": "r²SCAN on a slab", "program": "dft", "known_error": "In our r²SCAN tests on four faces of Fe and Ni, work functions were 0.25 to 1.0 eV too low, and Fe's mean surface energy matched measurement; other magnets' are untested."}, "notes": ["Those differ slightly, which adds to the error of any difference between the runs, and can by itself fail a check.", "The slab was started in the crystal's magnetic order, and no other was tried at the face.", "The surface stress is rough: in our test on one face of a metal, it went from 0.8 to 1.9 N/m with the mesh and the thickness.", "The moments are sizes, for each element's outermost atoms, however deep those lie. Each is within a sphere whose radius is about 0.4 of its atom's shortest bond, so a change in that bond at the face changes the value by that alone.", "The cut leaves half of one plane on each side, and a face that ends in a whole plane can have very different values.", "The slab is bare and stoichiometric. A learned potential (PET-OMat) chose its cut and starting positions, from which r²SCAN relaxed it. A reconstruction may have been missed, and no other thickness was tried.", "The remaining notes are on the crystal's structure and ground state.", "Without a U, r²SCAN can turn an insulating sulfide or selenide with moments into a metal, as r²SCAN did GaV₄S₈ in our tests, though most such metals had no gap in HSE06 either.", "r²SCAN can give a metal moments that are too large, or that the real one lacks, and can choose the wrong order."], "structure": {"cell": {"a": 5.786, "c": 12.206}, "sites": [["Cr", "2c", "1/3", "2/3", 0.25], ["Nb", "2a", 0, 0, 0], ["Nb", "4f", "1/3", "2/3", 0.5036], ["S", "12i", 0.0035, 0.3349, 0.1288]], "relaxed_in": "r²SCAN", "starting_structure": "a calculated one from the Materials Project", "slab": {"atoms": 60, "thickness_A": 15.0, "surface_cell": {"a": 5.79, "b": 12.21, "gamma": 90.0}}}, "values": {"surface_energy_J_per_m2": 1.53, "work_function_eV": 4.42, "tensile_surface_stress_averaged_over_directions_N_per_m": 0.1, "outer_atoms_move_out_from_slab_middle_A": {"S": {"least": 0.0, "greatest": 0.12}, "Nb": -0.26}, "moment_within_spheres_of_topmost_atoms_μB": {"Cr": 2.94}, "their_moment_within_spheres_in_the_crystal_μB": {"Cr": 2.84}}, "ground_state": {"method": "r²SCAN", "program": "dft", "energy_above_hull_meV_per_atom": 0, "magnetic_order": "ferromagnetic"}, "notes_on_the_results": {"notes": ["The cut breaks 11.3 Nb–Nb (3.34 Å), 11.3 Nb–S (2.47 to 2.51 Å) and 2.8 Cr–S (2.42 Å) bonds per nm², for the two new faces together.", "Another cut of this face gives 1.56 J/m², as the mean of its two sides."]}, "run_times": {"this_property": ["The learned potential PET-OMat, first guess at the structure, which DFT may not use (20 atoms): 10 s on 4 vCPUs (Intel Xeon).", "The learned potential PET-OMat, screening and relaxations of candidate slabs, 4 runs: from 46 s (at most 96 atoms, 1 face) to 3.1 min (at most 96 atoms, 8 faces) on 16 vCPUs, summing to 6.5 min.", "r²SCAN relaxation in a fixed cell, 4 runs (spin-polarised, cell with vacuum): from 26 s (20 atoms, 49 k-points, 4 steps) to 3.4 min (60 atoms, 21 k-points, 7 steps) on 16 vCPUs (AMD EPYC), summing to 8.7 min.", "r²SCAN single point, 10 runs (spin-polarised): from 43 s (20 atoms, 100 k-points, cell with vacuum) to 7.7 min (60 atoms, 40 k-points, cell with vacuum) on 16 vCPUs (AMD EPYC), summing to 34 min.", "r²SCAN relaxation in a fixed cell, 2 runs (60 atoms, 21 k-points, spin-polarised, cell with vacuum): 45 min (6 steps) and 79 min (8 steps) on 16 vCPUs (AMD EPYC).", "Together these used 46 vCPU-hours.", "These runs were for 6 cuts of its faces together."]}}